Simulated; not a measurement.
{"formula": "CuZn2IrO6", "space_group": "P2_1/c", "property": "Bader charges", "method": {"name": "r²SCAN+U (U = 3 eV on Cu), with Bader's analysis of the density", "program": "our DFT code", "known_error": "In our tests on over 100 crystals, our DFT code's and VASP's mean charges of an element differed by 0.01 e in the median, and by about 0.3 e at most, in perchlorates, where our DFT code's match a calculation with all the electrons."}, "notes": ["Sites are numbered by element in the order of the structure's list, and are given only where an element's atoms differ by 0.05 e or more.", "A Bader charge is not an oxidation state: in a salt it's usually smaller, and in an alloy it also counts how the atoms share the space.", "Our own script averages the atoms' charges, and gives any maximum of the density on a bond between two like atoms of a non-metal or metalloid to those atoms.", "Electrons between the atoms, as in an electride, count as an atom's unless the density has a maximum there.", "The values leave out spin–orbit coupling.", "The remaining notes are on the crystal's structure and ground state.", "The ground state's two gaps alone don't show whether spin–orbit coupling has inverted the bands.", "The magnetic orders were compared without spin–orbit coupling, which is strong on Ir, and can change which is lowest.", "r²SCAN+U can choose the wrong magnetic order, or give one to a crystal that really has none."], "caution": "The crystal's structure or ground state is in some doubt; see the notes after the results.", "structure": {"cell": {"a": 4.891, "b": 5.037, "c": 9.821, "beta": 119.7}, "sites": [["Cu", "2a", 0, 0, 0], ["Zn", "4e", 0.2603, 0.0405, 0.7389], ["Ir", "2d", 0.5, 0, 0.5], ["O", "4e", 0.1506, 0.1138, 0.3044], ["O", "4e", 0.2412, 0.6932, 0.0568], ["O", "4e", 0.409, 0.2037, 0.1063]], "relaxed_in": "r²SCAN+U (U = 3 eV on Cu)", "starting_structure": "a calculated one from the Alexandria database"}, "values": {"mean_charges_e": {"Cu": 1.23, "Zn": 1.39, "Ir": 2.25, "O": -1.04}, "charges_of_unlike_sites_e": {"O1": -1.04, "O2": -1.01, "O3": -1.07}, "mean_basin_volumes_Å3": {"Cu": 9.9, "Zn": 9.1, "Ir": 10.6, "O": 11.0}}, "ground_state": {"method": "r²SCAN+U", "program": "our DFT code", "energy_above_hull_meV_per_atom": 61, "magnetic_order": "antiferromagnetic"}, "notes_on_the_results": {"notes": ["The remaining notes are on the crystal's structure and ground state.", "The crystal comes out as a metal with its U, which suits insulators: a U favours moments, and an order of charges or orbitals that would open a gap can be missed."]}, "run_times": {"this_property": ["Our DFT code, r²SCAN+U single point with Bader charges (20 atoms, 392 k-points, spin-polarised): 97 s on 16 vCPUs (AMD EPYC)."]}}